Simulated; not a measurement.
{"formula": "YZrAu4Zn2", "space_group": "P4/mmm", "property": "optical response and colour of a metal", "method": {"name": "r²SCAN", "program": "dft", "known_error": "In our tests on 21 metals, its reflectance near 633 nm missed the measured one by 4 percentage points in the median, but by 19 to 28 in copper, TiN and AuAl₂, and in an earlier test by 38 in VN."}, "notes": ["The spectrum is that of independent particles, without local fields or spin–orbit coupling. The free electrons' damping isn't calculated, but taken as 0.1 eV. The transitions between bands are smeared by 0.1 eV, and their lifetimes, which would smooth peaks and dips, are left out.", "A reflectance is a flat surface's at normal incidence, and the colour is that of its mirror reflection in daylight. They and ε are means over polarisations. The film is free-standing and has that mean ε, and the sunlight is AM1.5G. The sphere is far smaller than the wavelength, and a value for a range is a mean over photon energy.", "r²SCAN puts the filled d bands of Au too high, so any transitions from them begin too low, in a true metal by some tenths of an eV.", "The lowest plasmon is taken as the first energy at which ε₁ rises through zero with an ε₂ under 2, or under 5 if that zero is sharp. The strongest peak of energy loss can lie far higher. Over 8 eV ε₁ often grazes zero, so the plasmon can be many eV wide, and another zero could have counted. Its energy hasn't been tested against measurement."], "structure": {"cell": {"a": 4.73, "c": 6.652}, "sites": [["Y", "1a", 0, 0, 0], ["Zr", "1d", 0.5, 0.5, 0.5], ["Au", "4i", 0, 0.5, 0.2652], ["Zn", "1b", 0, 0, 0.5], ["Zn", "1c", 0.5, 0.5, 0]], "relaxed_in": "r²SCAN", "starting_structure": "a calculated one from the Open Quantum Materials Database"}, "values": {"unscreened_plasma_energy_of_free_electrons_eV": 5.62, "least_unscreened_plasma_energy_over_polarisations_eV": 5.53, "polarisation_of_plasmon_and_onset": "none, as they are those of the mean ε", "lowest_plasmon_eV": 12.33, "interband_onset_eV": null, "reflectance_percent": {"450 nm": 48, "550 nm": 52, "633 nm": 53, "650 nm": 55}, "permittivity_at_633_nm": {"ε1": -3.8, "ε2": 13}, "interband_ε2": {"0.5 eV": 91, "0.75 eV": 43, "1 eV": 27, "1.25 eV": 19, "1.5 eV": 15, "2 eV": 13, "3 eV": 10, "5 eV": 8.1}, "plasmonic_quality_−ε1/ε2_at_633_nm": 0.29, "colour_CIELAB": {"L*": 77, "a*": -1, "b*": 3, "C*": 3}, "sunlight_absorbed_by_an_opaque_piece_percent": 36, "daylight_through_a_10_nm_film_percent": 31, "width_of_hyperbolic_range_eV": 0.0, "absorption_of_a_small_sphere_in_water_um2_per_um3": {"400 to 700 nm": 22, "700 to 1350 nm": 5.7}, "mean_interband_ε2_from_800_to_2500_nm": 34}, "ground_state": {"method": "r²SCAN", "program": "dft", "energy_above_hull_meV_per_atom": 40, "magnetic_order": "none"}, "notes_on_the_results": {"notes": ["The free electrons' plasma energy is 5.62 eV (5.5 across c and 5.8 along c). The mean ε₁ first rises through zero at 4.07 eV, but with an ε₂ of 7.7 that is too damped to count as a plasmon. The lowest zero that is sharp, or has little loss, is the plasmon at 12.33 eV.", "The mean ε₂ of the transitions between bands is already over 1 at 0.3 eV, the lowest energy that is looked at, so no onset is given. A clear window, in which it stays under 1 just above the plasmon, is looked for only where the plasmon lies under 5 eV.", "At 633 nm, depending on the polarisation, it reflects 55% across c and 50% along c, a contrast of 5 points.", "The absorption of a small sphere of it in water has no strong, clear peak between 0.5 and 5 eV, but rises to 51 μm² per μm³ by 5 eV. The sphere's plasmon needs ε₁ near −3.5 and a small ε₂.", "From 4.18 eV to 4.45 eV, ε₁ is negative for one polarisation and positive for another, and that is the widest of several such stretches. But to count as hyperbolic it has to be larger in size than ε₂ in both, and no such range is 0.05 eV wide. Within that stretch it comes nearest at 4.32 eV, where ε is 0.42 + 7.1i across c and −0.35 + 7.8i along c."]}, "run_times": {"this_property": ["r²SCAN single point with independent-particle optics (8 atoms, 392 k-points, 196-point k-mesh for the optics, 118 bands, k·p interpolation between the k-points): 59 s on 4 vCPUs (AMD EPYC)."]}}